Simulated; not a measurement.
{"material": "amorphous SiO₂/largely crystalline HfO₂ with an oxide layer of Ce, at 3.6×10¹⁴ cations/cm²", "family": "thinner and thicker dipole layers between amorphous silica and largely crystalline hafnia", "design": {"dopant": "Ce", "codopant": null, "share": 50, "cations": 4}, "added_cations_1e14_per_cm2": {"Ce": 3.63}, "method": "Learned potentials made this structure. NEP89 quenched the two films, and PET-MAD relaxed them, and then, with every mass set to 25 u, melted the middle of the stack at 5000 K, held it at 3200 K for 4.5 ps, cooled it to 1400 K in 9 ps and then to 100 K, and relaxed it. r²SCAN at 500 eV (PAW, Γ point, dipole correction) then relaxed it for up to 12 steps, towards 0.12 eV/Å. Atoms tagged 0 stayed where the potentials put them, and those tagged 2 moved as one body. The undoped stacks' and crystalline oxides' values were calculated beforehand in the DFT code, with the same PAW files. A threshold shift is the vacuum step of a blank, which is the same stack with a layer of HfO₂, less this stack's. The blank's layer has as many cations as this one. What HSE06 adds to the blank is taken from a blank with eight. No cell was tested for whether bonds still join the silica to the hafnia.", "check_against_measurements": "At this dose the method failed its check. With La, Al and Y, mean shifts from the blank were 0.165 V off, where predicting no shift gives 0.166, though the three came out in the measured order. From the stack with no layer, which wasn't the check's zero, they were 0.05 V off. The measured values were interpolated or scaled from other doses, and the other elements and quantities are unchecked at this one. No measured shift was compared for Ce.", "limits": "There is no silicon channel, gate metal or fixed charge, and the layer was put at the interface by hand. The potentials have no explicit long-range electrostatics. PET-MAD's energies favour large dipoles more than r²SCAN's do, so it probably exaggerates differences between layers. The slab's free faces can set its gap. The melt's height is fixed by an assumed volume for each oxide, which the added thickness mostly repeats.", "note": "This is one small glass. Its step scatters from glass to glass by 0.6 to 1.2 V, depending on the layer, so only the mean of many is a prediction. A state's shares are as the DFT code divides it among the atoms, and another division would give other shares.", "zero_of_the_shifts": "The blank only adds HfO₂ to HfO₂, which should shift nothing, yet its vacuum step lies 0.21 ± 0.05 V from that of the stack with no layer, for an unknown cause. So the zero of these shifts is unsure by about that much, and those from the blank were mostly more negative than the measured ones.", "threshold_shift_of_all_cells_V": {"mean": -0.343, "standard_error": 0.061, "cells": 125, "mean_from_the_stack_with_no_layer": -0.133}, "r2SCAN": {"vacuum_step_hafnia_less_silica_eV": -0.839, "slab_gap_eV": 1.493, "highest_filled_state_shares": {"O": 0.95, "Si": 0.0, "Hf": 0.05, "Ce": 0.0}, "lowest_empty_state_shares": {"O": 0.04, "Si": 0.0, "Hf": 0.0, "Ce": 0.96}, "threshold_shift_V": -0.119, "largest_force_left_eV_per_angstrom": 0.053, "dopants": {"Ce": {"effective_coordination_number": 4.52, "oxygen_bond_angstrom": 2.211, "share_of_its_oxygens_on_Si": 0.05, "share_of_its_oxygens_on_Hf": 0.95}}, "Si_O_Si_bridges": 46, "oxygens_on_one_Si": 4, "O_O_bonds": 0}, "structure_from_the_learned_potentials": {"cell_angstrom": [10.5, 10.5, 28.0], "elements": "O O O Si O O Si Si O O O O O O Si O O Si Si O O O Si O O Si Si Si Si O O O Si Si O O O O O O O O O Si O Si O O O O O O Si Si Si O Si O Si O Si O O Si O Si Si O O O O O O O Hf O O O Hf O O O Hf O O O O Hf Hf Hf O Hf Hf Hf O Hf Hf O Hf O Hf Hf O O O Hf Hf O O O O O Hf O O O Hf O O O Hf Hf O Hf O Hf Hf O O O O O O O O O Hf O O O O O O O Ce O Ce Ce O O O O Ce O O O", "tags": "001010111011001110000110000011110101011110001100110011000111111100001100212122211211121222112121112111212212211112122212222121111112221122221212111111111111", "positions_angstrom": [[1.993, 1.491, 8.811], [4.124, 2.274, 7.414], [2.021, 9.601, 12.056], [9.264, 4.665, 5.89], [8.648, 8.694, 9.793], [5.684, 2.677, 5.383], [4.818, 10.022, 9.444], [3.722, 4.121, 11.086], [8.42, 0.629, 10.406], [8.797, 4.752, 7.444], [7.408, 8.596, 12.148], [0.906, 5.807, 9.719], [2.145, 7.383, 7.874], [10.11, 0.345, 8.566], [6.485, 5.404, 10.583], [10.01, 9.11, 12.228], [3.505, 3.672, 9.559], [0.971, 0.713, 7.804], [4.201, 2.12, 5.808], [4.209, 0.537, 5.446], [8.827, 8.846, 5.9], [4.085, 2.776, 11.908], [8.756, 10.183, 9.134], [0.707, 1.694, 6.521], [6.186, 9.282, 5.879], [2.077, 8.446, 6.642], [9.853, 7.606, 6.209], [4.667, 9.713, 6.267], [5.002, 1.568, 11.375], [4.141, 8.456, 13.134], [10.487, 3.231, 17.547], [6.686, 4.689, 9.134], [0.854, 7.152, 8.839], [8.861, 4.296, 12.471], [7.365, 2.613, 7.513], [4.983, 5.16, 11.178], [4.688, 10.034, 7.856], [3.82, 9.112, 10.359], [1.214, 7.054, 12.091], [0.83, 8.39, 9.94], [4.67, 0.239, 12.276], [10.065, 7.369, 7.836], [2.804, 2.816, 5.235], [7.881, 3.848, 8.431], [4.623, 1.079, 9.876], [8.09, 2.114, 10.887], [1.689, 9.894, 7.246], [1.978, 3.761, 7.512], [1.028, 4.761, 15.374], [6.637, 6.968, 10.266], [3.549, 8.567, 5.966], [7.71, 10.076, 7.903], [3.637, 9.443, 11.961], [1.046, 5.621, 11.35], [2.926, 2.761, 8.381], [8.186, 3.61, 5.217], [1.425, 3.113, 6.127], [6.249, 9.528, 9.968], [8.664, 8.956, 13.129], [8.865, 2.679, 12.18], [7.243, 8.416, 10.563], [6.519, 2.111, 11.316], [5.829, 1.389, 15.711], [0.869, 8.56, 11.567], [9.304, 6.249, 5.473], [7.235, 2.443, 5.891], [7.643, 9.903, 6.292], [7.726, 0.898, 5.601], [8.584, 3.116, 9.69], [2.376, 4.77, 11.659], [0.268, 4.088, 5.556], [0.856, 7.983, 5.658], [8.339, 4.834, 22.731], [3.946, 6.326, 16.75], [1.795, 3.081, 22.355], [4.016, 1.39, 18.94], [8.337, 1.334, 22.726], [0.323, 10.082, 20.969], [9.71, 8.331, 21.256], [1.494, 0.381, 17.941], [9.466, 8.384, 19.171], [0.321, 3.083, 20.968], [2.813, 4.51, 16.156], [10.218, 4.896, 11.843], [9.446, 4.726, 19.227], [3.046, 10.089, 20.772], [2.09, 4.896, 18.11], [1.796, 10.082, 22.357], [1.796, 6.58, 22.35], [7.046, 6.582, 22.359], [6.731, 3.692, 18.262], [3.055, 6.593, 18.625], [4.462, 8.334, 21.253], [0.116, 9.157, 17.609], [3.09, 8.334, 22.723], [5.547, 1.999, 17.611], [9.062, 0.688, 15.513], [4.597, 5.288, 19.127], [7.042, 3.081, 22.355], [6.403, 5.664, 15.488], [9.828, 3.88, 15.652], [8.628, 2.868, 18.498], [0.647, 1.333, 22.783], [7.119, 7.054, 17.857], [3.09, 4.831, 22.721], [9.709, 1.332, 21.256], [7.915, 7.015, 15.726], [5.898, 8.336, 22.783], [5.572, 3.081, 20.965], [2.411, 2.531, 16.636], [8.681, 5.26, 16.741], [1.834, 8.243, 18.268], [5.776, 5.243, 17.497], [3.048, 6.584, 20.767], [3.19, 9.831, 16.349], [5.574, 6.584, 20.969], [4.457, 1.331, 21.255], [0.649, 4.835, 22.781], [8.28, 10.333, 13.904], [8.297, 10.082, 20.772], [7.045, 10.082, 22.355], [9.708, 4.832, 21.256], [8.34, 8.332, 22.729], [1.809, 0.853, 15.703], [0.649, 8.329, 22.782], [8.941, 6.484, 18.482], [3.389, 9.926, 18.367], [8.793, 4.518, 14.039], [9.741, 7.483, 16.853], [4.338, 8.282, 19.14], [8.623, 10.017, 17.148], [8.296, 6.582, 20.773], [0.324, 6.581, 20.961], [5.897, 4.832, 22.78], [5.384, 10.221, 17.617], [0.246, 9.972, 15.727], [4.461, 4.832, 21.251], [5.896, 1.331, 22.782], [3.043, 3.078, 20.768], [3.088, 1.334, 22.731], [4.681, 3.697, 16.794], [8.294, 3.086, 20.771], [8.399, 2.348, 16.452], [5.576, 10.083, 20.963], [4.899, 10.257, 14.954], [0.085, 1.944, 15.022], [4.815, 6.692, 14.409], [1.539, 2.593, 18.713], [9.86, 1.462, 19.229], [8.81, 7.709, 14.133], [6.21, 8.229, 15.256], [3.649, 5.105, 14.373], [7.142, 9.668, 18.703], [3.184, 0.85, 14.344], [7.563, 4.963, 11.709], [7.133, 1.285, 18.742]]}, "structure_after_r2SCAN": {"cell_angstrom": [10.5, 10.5, 28.0], "elements": "O O O Si O O Si Si O O O O O O Si O O Si Si O O O Si O O Si Si Si Si O O O Si Si O O O O O O O O O Si O Si O O O O O O Si Si Si O Si O Si O Si O O Si O Si Si O O O O O O O Hf O O O Hf O O O Hf O O O O Hf Hf Hf O Hf Hf Hf O Hf Hf O Hf O Hf Hf O O O Hf Hf O O O O O Hf O O O Hf O O O Hf Hf O Hf O Hf Hf O O O O O O O O O Hf O O O O O O O Ce O Ce Ce O O O O Ce O O O", "tags": "001010111011001110000110000011110101011110001100110011000111111100001100212122211211121222112121112111212212211112122212222121111112221122221212111111111111", "positions_angstrom": [[1.993, 1.491, 8.811], [4.124, 2.274, 7.414], [2.08, 9.549, 12.079], [9.264, 4.665, 5.89], [8.662, 8.69, 9.789], [5.684, 2.677, 5.383], [4.828, 10.006, 9.443], [3.737, 4.099, 11.09], [8.43, 0.627, 10.411], [8.797, 4.752, 7.444], [7.438, 8.63, 12.143], [0.91, 5.803, 9.709], [2.145, 7.383, 7.874], [10.11, 0.345, 8.566], [6.503, 5.396, 10.604], [10.053, 9.118, 12.232], [3.516, 3.66, 9.56], [0.971, 0.713, 7.804], [4.201, 2.12, 5.808], [4.209, 0.537, 5.446], [8.827, 8.846, 5.9], [4.086, 2.745, 11.906], [8.757, 10.184, 9.135], [0.707, 1.694, 6.521], [6.186, 9.282, 5.879], [2.077, 8.446, 6.642], [9.853, 7.606, 6.209], [4.667, 9.713, 6.267], [5.015, 1.552, 11.359], [4.233, 8.41, 13.13], [10.634, 3.137, 17.524], [6.703, 4.697, 9.147], [0.854, 7.152, 8.839], [8.888, 4.284, 12.479], [7.365, 2.613, 7.513], [5.003, 5.125, 11.175], [4.688, 10.034, 7.856], [3.853, 9.074, 10.362], [1.213, 7.029, 12.082], [0.845, 8.388, 9.942], [4.732, 0.202, 12.248], [10.065, 7.369, 7.836], [2.804, 2.816, 5.235], [7.881, 3.848, 8.431], [4.617, 1.063, 9.868], [8.1, 2.116, 10.878], [1.689, 9.894, 7.246], [1.978, 3.761, 7.512], [1.16, 4.651, 15.366], [6.646, 6.965, 10.309], [3.549, 8.567, 5.966], [7.71, 10.076, 7.903], [3.697, 9.396, 11.971], [1.058, 5.601, 11.334], [2.926, 2.761, 8.381], [8.186, 3.61, 5.217], [1.425, 3.113, 6.127], [6.266, 9.522, 9.955], [8.711, 8.896, 13.123], [8.861, 2.669, 12.187], [7.259, 8.418, 10.563], [6.522, 2.12, 11.287], [6.008, 1.288, 15.736], [0.904, 8.543, 11.568], [9.304, 6.249, 5.473], [7.235, 2.443, 5.891], [7.643, 9.903, 6.292], [7.726, 0.898, 5.601], [8.599, 3.114, 9.682], [2.394, 4.761, 11.652], [0.268, 4.088, 5.556], [0.856, 7.983, 5.658], [8.468, 4.731, 22.731], [4.061, 6.217, 16.753], [1.924, 2.979, 22.355], [4.15, 1.281, 18.937], [8.466, 1.232, 22.727], [0.452, 9.98, 20.97], [9.839, 8.229, 21.256], [1.646, 0.259, 17.93], [9.61, 8.268, 19.163], [0.45, 2.981, 20.968], [2.932, 4.384, 16.159], [10.236, 4.859, 11.813], [9.594, 4.627, 19.222], [3.175, 9.986, 20.772], [2.225, 4.779, 18.114], [1.924, 9.98, 22.358], [1.925, 6.478, 22.351], [7.175, 6.479, 22.359], [6.881, 3.593, 18.247], [3.182, 6.479, 18.638], [4.59, 8.231, 21.254], [0.259, 9.05, 17.607], [3.219, 8.232, 22.724], [5.699, 1.896, 17.629], [9.206, 0.589, 15.532], [4.725, 5.184, 19.13], [7.171, 2.979, 22.356], [6.507, 5.557, 15.504], [9.961, 3.77, 15.617], [8.782, 2.785, 18.492], [0.776, 1.23, 22.784], [7.248, 6.909, 17.843], [3.219, 4.729, 22.722], [9.838, 1.23, 21.256], [8.053, 6.867, 15.679], [6.027, 8.233, 22.784], [5.7, 2.978, 20.966], [2.538, 2.412, 16.622], [8.856, 5.15, 16.731], [1.974, 8.122, 18.229], [5.899, 5.127, 17.503], [3.177, 6.481, 20.768], [3.392, 9.75, 16.317], [5.703, 6.481, 20.969], [4.586, 1.229, 21.256], [0.778, 4.732, 22.781], [8.332, 10.228, 13.979], [8.426, 9.98, 20.773], [7.174, 9.98, 22.356], [9.836, 4.73, 21.256], [8.469, 8.23, 22.729], [1.955, 0.748, 15.68], [0.778, 8.227, 22.782], [9.073, 6.375, 18.458], [3.543, 9.813, 18.344], [8.882, 4.509, 14.054], [9.824, 7.418, 16.813], [4.467, 8.17, 19.132], [8.782, 9.96, 17.191], [8.425, 6.48, 20.773], [0.453, 6.479, 20.962], [6.026, 4.73, 22.781], [5.555, 10.129, 17.654], [0.39, 9.871, 15.732], [4.59, 4.729, 21.252], [6.024, 1.229, 22.782], [3.172, 2.975, 20.769], [3.217, 1.231, 22.732], [4.801, 3.576, 16.822], [8.422, 2.983, 20.772], [8.544, 2.252, 16.449], [5.705, 9.981, 20.963], [5.081, 10.202, 14.876], [0.222, 1.836, 15.0], [4.871, 6.628, 14.506], [1.669, 2.473, 18.721], [10.032, 1.378, 19.222], [8.869, 7.59, 14.048], [6.343, 8.132, 15.265], [3.775, 4.994, 14.381], [7.297, 9.571, 18.717], [3.323, 0.773, 14.316], [7.585, 4.96, 11.732], [7.292, 1.189, 18.753]]}, "run_times": ["melt and quench of 2 cells with the learned potential PET-MAD, 64 runs (156 atoms): 2,606 to 5,207 s each on 4 vCPUs (AMD EPYC, Intel Xeon).", "r²SCAN relaxation, 128 runs (156 atoms): 310 to 4,120 s each on 16 vCPUs (AMD EPYC, Intel Xeon).", "HSE06 single point, 4 runs (156 atoms): 414 to 1,351 s each on 16 vCPUs (AMD EPYC)."]}